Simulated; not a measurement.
{"formula": "GaTiV2O6", "space_group": "R3", "property": "Bader charges", "method": {"name": "r²SCAN+U (U = 1.4 eV on Ti and 1 eV on V), with Bader's analysis of the density", "program": "our DFT code", "known_error": "In our tests on over 100 crystals, our DFT code's and VASP's mean charges of an element differed by 0.01 e in the median, and by about 0.3 e at most, in perchlorates, where our DFT code's match a calculation with all the electrons."}, "notes": ["Sites are numbered by element in the order of the structure's list, and are given only where an element's atoms differ by 0.05 e or more.", "A Bader charge is not an oxidation state: in a salt it's usually smaller, and in an alloy it also counts how the atoms share the space.", "Our own script averages the atoms' charges, and gives any maximum of the density on a bond between two like atoms of a non-metal or metalloid to those atoms.", "The remaining notes are on the crystal's structure and ground state.", "In our tests on oxides, the gap in r²SCAN with a U missed measured ones by 0.5 eV on average, and was about as often too wide as too narrow.", "r²SCAN+U can choose the wrong magnetic order, or give one to a crystal that really has none."], "values": {"mean_charges_e": {"Ga": 1.99, "Ti": 2.3, "V": 1.8, "O": -1.32}, "charges_of_unlike_sites_e": {"V1": 1.94, "V2": 1.67}, "mean_basin_volumes_Å3": {"Ga": 7.2, "Ti": 7.2, "V": 8.5, "O": 11.8}}, "structure": {"cell": {"a": 5.056, "c": 13.846}, "sites": [["Ga", "3a", 0, 0, 0], ["Ti", "3a", 0, 0, 0.4986], ["V", "3a", 0, 0, 0.2951], ["V", "3a", 0, 0, 0.7943], ["O", "9b", 0.0275, 0.6794, 0.5624], ["O", "9b", 0.0431, 0.3583, 0.0597]], "relaxed_in": "r²SCAN+U (U = 1.4 eV on Ti and 1 eV on V)", "starting_structure": "a calculated one from the Alexandria database"}, "ground_state": {"method": "r²SCAN+U", "program": "our DFT code", "energy_above_hull_meV_per_atom": 62, "magnetic_order": "antiferromagnetic"}, "run_times": {"this_property": ["Our DFT code, r²SCAN+U single point with Bader charges (20 atoms, 256 k-points, spin-polarised): 29 s on 16 vCPUs (AMD EPYC)."]}}